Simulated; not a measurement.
{"formula": "CaCuPuS3", "space_group": "Cmcm", "property": "band gap", "method": {"name": "HSE06, without phonons or spin–orbit coupling", "program": "dft", "known_error": "We have no test on such magnets, and in our tests on four magnetic dioxides of actinides HSE06 missed the measured gap by 0.3 eV on average."}, "notes": ["The least direct gap is taken within one spin.", "Spin–orbit coupling, which is left out, splits a partly filled f shell, and may change this gap markedly.", "Coordinates of k are in the reciprocal axes of the conventional cell.", "The remaining notes are on the crystal's structure and ground state.", "A partly filled 5f shell has several states in r²SCAN, and a calculation can end in one that is up to 0.1 eV per atom above the lowest, with another gap and another ranking of the magnetic orders.", "r²SCAN puts the filled 5f levels of plutonium too high and the empty ones too low, so the real gap may be much wider than r²SCAN's.", "r²SCAN can choose the wrong magnetic order, or give one to a crystal that really has none."], "caution": "The crystal's structure or ground state is in some doubt; see the notes after the results.", "structure": {"cell": {"a": 3.885, "b": 12.551, "c": 10.568}, "sites": [["Ca", "4c", 0, 0.2457, 0.25], ["Cu", "4c", 0, 0.5236, 0.25], ["Pu", "4a", 0, 0, 0], ["S", "4c", 0, 0.9149, 0.25], ["S", "8f", 0, 0.3584, 0.5826]], "relaxed_in": "r²SCAN", "starting_structure": "a calculated one from the Alexandria database"}, "values": {"band_gap_eV": 1.56, "gap_type": "indirect", "valence_top_at": "Γ", "conduction_bottom_at": "zone-boundary point k = (0, 1, 0)", "least_direct_gap_eV": 1.72, "least_direct_gap_at": "zone-boundary point k = (0, 1, 0)", "band_gap_with_spin_orbit_eV": null}, "ground_state": {"method": "r²SCAN", "program": "dft", "energy_above_hull_meV_per_atom": 32, "band_gap_eV": 0.5, "band_gap_with_spin_orbit_eV": 0.54, "magnetic_order": "ferromagnetic", "kind_of_order_is_decided_in_this_method": false}, "notes_on_the_results": {"notes": ["Both edges belong to the majority spin.", "HSE06 with spin–orbit coupling isn't set up here for magnets. The change that the coupling makes in r²SCAN would leave a gap of 1.59 eV, but what it does to this partly filled shell there needn't hold in HSE06.", "The remaining notes are on the crystal's structure and ground state.", "The ground state's moments on plutonium are the spins alone, without the orbital moments that spin–orbit coupling brings. The real moments on plutonium, and their order, may be quite different, or they may vanish.", "The magnetic order is undecided, since the lowest states are too close to rank with confidence.", "A run with spin–orbit coupling can settle in several states, so it was started both afresh and from the saved density of a run without the coupling. The start from the density gives the values with the coupling, since it ended 23 meV per Pu atom below the fresh start, which had a gap of 0.41 eV. These starts can't rule out a still lower state. Each run that read the density was on the DFT code, and its time includes a repeat of the run that saved it."]}, "run_times": {"this_property": ["HSE06 single point with band energies, with its SCF unconverged, 2 runs (12 atoms, 24 k-points, bands at 8 k-points, spin-polarised): 77 s to 2.3 min each on 16 vCPUs.", "PBEsol+U single point, 3 runs (12 atoms, 12 k-points, spin-polarised): 20 to 65 s each on 4 vCPUs (Intel Xeon), summing to 2.0 min.", "PBEsol+U search for the lowest filling of the orbitals (12 atoms, 12 k-points, spin-polarised, light settings): 5.0 min on 4 vCPUs (Intel Xeon).", "HSE06 single point with band energies (12 atoms, 24 k-points, bands at 9 k-points, spin-polarised): 13 min on 16 vCPUs (Intel Xeon).", "Together these used 4.9 vCPU-hours."]}}